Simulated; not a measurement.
{"formula": "V2MnIr2CuAl2", "space_group": "P-4m2", "property": "plasma frequency and Fermi velocity", "method": {"name": "r²SCAN", "program": "The DFT code and BoltzTraP2 26.3.1", "known_error": "In our tests on 28 metals, its plasma frequencies missed the measured ones by 13% in the median and were mostly too high, most of all in the magnets Fe and FeSn, at 1.7 and 2.6 times the measured."}, "notes": ["BoltzTraP2 interpolated the bands from 11616 irreducible k-points. The sums over the Fermi surface are at 300 K, without spin–orbit coupling. The plasma frequency is Drude's, unscreened. All electrons are taken to have one mean free path λ, which isn't calculated. Correlations that make electrons heavier are left out.", "These are the figures of the magnetic order that is given, and can change much with that order.", "The remaining notes are on the crystal's structure and ground state.", "r²SCAN can give a metal moments that are too large, or that the real one lacks, and can choose the wrong order."], "structure": {"cell": {"a": 4.236, "c": 5.968}, "sites": [["V", "2g", 0, 0.5, 0.2452], ["Mn", "1a", 0, 0, 0], ["Ir", "1b", 0.5, 0.5, 0], ["Ir", "1d", 0, 0, 0.5], ["Cu", "1c", 0.5, 0.5, 0.5], ["Al", "2g", 0, 0.5, 0.7424]], "relaxed_in": "r²SCAN", "starting_structure": "a calculated one from the Open Quantum Materials Database"}, "values": {"plasma_frequency_eV": 1.93, "rms_fermi_velocity_1e5_m_per_s": 2.16, "resistivity_times_mean_free_path_1e-16_ohm_m2": 31.7, "lowest_plasma_frequency_eV": 1.92, "highest_plasma_frequency_eV": 1.94, "resistivity_times_mean_free_path_along_best_axis_1e-16_ohm_m2": 30.6, "resistivity_times_mean_free_path_along_worst_axis_1e-16_ohm_m2": 34.0}, "ground_state": {"method": "r²SCAN", "program": "dft", "energy_above_hull_meV_per_atom": 88, "magnetic_order": "antiferromagnetic"}, "notes_on_the_results": {"notes": ["The plasma frequency is 1.94 eV in the ab plane and 1.92 along c, with a root mean square of 1.93. On their own k-mesh, these sums have 0.41 states per eV and atom at the Fermi level.", "The resistivity times λ is 30.6 × 10⁻¹⁶ Ω m² in the ab plane and 34.0 along c, with a harmonic mean of 31.7."]}, "run_times": {"this_property": ["r²SCAN single point with band energies, 52 runs (16 atoms, 432 k-points, spin-polarised): from 51 s (bands at 45 k-points) to 3.0 min (bands at 312 k-points) on 16 vCPUs, summing to 88 min.", "BoltzTraP2, band interpolation and Boltzmann transport, 5 runs (16 atoms, 20 bands): from 4 s (250 irreducible k-points) to 23 s (1,584 irreducible k-points) on 4 vCPUs, summing to 51 s.", "BoltzTraP2, band interpolation and Boltzmann transport, 2 runs (16 atoms, 20 bands): 1.7 min (4,216 irreducible k-points) and 12 min (11,616 irreducible k-points) on 32 vCPUs.", "Together these used 31 vCPU-hours."]}}